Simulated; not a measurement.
{"formula": "YbS", "space_group": "Fm-3m", "property": "the elastic constants, and the bulk, shear and Young's moduli", "method": {"name": "small strains, starting from the crystal as relaxed in rev-vdW-DF2", "program": "VASP 6.6.1", "run_in": "rev-vdW-DF2", "as_run": ["VASP strained the relaxed crystal, in rev-vdW-DF2."], "in_general": "The cell is strained slightly along each independent direction, its atoms are relaxed, and the elastic constants are read from the stresses, in the ground state's own method and magnetic order. The moduli are Hill's means for a dense polycrystal at 0 K. They say how a perfect crystal gives at first, and nothing of when it yields or breaks. Our DFT code, VASP or ABINIT gives the forces and stresses, and our own scripts fit the constants to them. Outside our DFT code they also relax the atoms, and they correct VASP's stress for its cutoff."}, "notes": ["VASP strained the relaxed crystal, in rev-vdW-DF2."], "values": {"bulk_modulus_in_GPa": 69, "shear_modulus_in_GPa": 54, "Young's_modulus_in_GPa": 129}, "structure": {"cell": {"a": 5.528}, "sites": [["Yb", "4a", 0, 0, 0], ["S", "4b", 0.5, 0.5, 0.5]], "relaxed_in": "rev-vdW-DF2", "starting_structure": "a measured one from the Crystallography Open Database"}, "notes_on_the_results": {"notes": ["Elastic constants in GPa (atoms relaxed under strains of about 2%): C₁₁ = 185, C₁₂ = 11.3, C₄₄ = 39.0.", "A polycrystal, by Hill's mean: bulk modulus 69.3 GPa, shear modulus 54.1 GPa, Young's modulus 129 GPa, Poisson's ratio 0.19."]}, "run_times": {"this_calculation": ["The learned potential PET-OMat, finite-difference Hessian to precondition DFT's relaxation, 2 runs (2 atoms): 1 s each on 4 vCPUs (AMD EPYC).", "VASP, rev-vdW-DF2 relaxation in a fixed cell for the elastic constants, 2 runs (2 atoms, 21×21×21 k-mesh, 1 step): 3.3 to 4.1 min each on 16 vCPUs (AMD EPYC).", "Together these used 2.0 vCPU-hours."]}}